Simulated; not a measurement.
{"formula": "Ti4CoPd3", "space_group": "P4/mmm", "property": "magnetic moments under pressure", "method": {"name": "r²SCAN, from cells of slightly less and more volume with the shape and atoms relaxed, at 0 K", "program": "dft", "known_error": "In our tests of r²SCAN on three strongly magnetic metals, the net moment's fall with pressure was within 12% of the measured one in two of them, but three times too small in YFe₂, and in 29 crystals whose d ln m/d ln V was 1 or more, another meta-GGA found no magnetic order in half, and typically differed by a factor of two in the rest."}, "notes": ["The remaining notes are on the crystal's structure and ground state.", "r²SCAN puts the magnetic metals Cr, Fe and Co too low in energy beside many of their compounds, so one that has been made can seem unstable, most of all where that element is among its competing phases.", "r²SCAN can give a metal moments that are too large, or that the real one lacks, and can choose the wrong order."], "caution": "The crystal's structure or ground state is in some doubt; see the notes after the results.", "values": {"log_moment_slope_with_log_volume": 1.54, "hydrostatic_bulk_modulus_GPa": 157}, "structure": {"cell": {"a": 2.874, "c": 14.455}, "sites": [["Ti", "2g", 0, 0, 0.1074], ["Ti", "2g", 0, 0, 0.3693], ["Co", "1c", 0.5, 0.5, 0], ["Pd", "1d", 0.5, 0.5, 0.5], ["Pd", "2h", 0.5, 0.5, 0.236]], "relaxed_in": "r²SCAN", "starting_structure": "a calculated one from the Alexandria database"}, "ground_state": {"method": "r²SCAN", "program": "dft", "energy_above_hull_meV_per_atom": 31, "magnetic_order": "ferrimagnetic", "kind_of_order_is_decided_in_this_method": false}, "notes_on_the_results": {"notes": ["With 2% less and more volume (steps of 0.02 in ln V), and the shape and atoms relaxed, in the same magnetic order, the pressure changes by +3.30 and −2.98 GPa, which is a bulk modulus of 157 GPa. Each 1% of volume changes a by 0.43% and c by 0.15%.", "The integral of the spin density's size, which is 0.48 μB per atom, changes by −3.27% when squeezed and by +2.90% when stretched, so d ln m/d ln V is 1.54. The net moment changes by +0.039 and −0.066 μB per formula unit.", "The remaining notes are on the crystal's structure and ground state.", "The magnetic order is undecided, since the lowest states are too close to rank with confidence.", "In its magnetic order, a distortion shifts atoms by up to 0.01 Å, which is averaged out in the structure that is given."]}, "run_times": {"this_property": ["r²SCAN relaxation in a fixed cell, 7 runs (8 atoms, 864 k-points, spin-polarised): from 22 s (1 step) to 74 s (6 steps) on 16 vCPUs, summing to 5.5 min."]}}